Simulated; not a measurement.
{"step": "star-C4* → CCC* + C*", "abbreviations": {"star-C4": "three bare carbon atoms around a fourth, C4"}, "face": "δ-Ni₂Si(100)", "about": "Part of a survey of atoms and small clusters of C, B, Si and P, some with N or O, which a precursor or co-reactant might leave in the thermal atomic layer deposition of Ni2Si on itself. The slab was cut from the crystal at rev-vdW-DF2's lattice (a = 5.016, b = 3.715, c = 7.040 Å), and is 6.9 Å thick, with its lowest 44% of atoms held and Ni outermost. In rev-vdW-DF2 it had the lowest surface energy, by only 1 to 3%, of 57 endings of 9 low-index faces that aren't polar, each in its smallest cell, at chemical potentials midway between those of the film's equilibria with its two neighbouring solids. In rev-vdW-DF2's tests of this slab with Cl, CO and an adatom, a finer k-mesh than the energies' moved an energy of adsorption by up to 0.007 eV (0.5%), a wider cell (where the site was the same) by 0.009 eV (0.7%), and more held layers by 0.07 eV (5.0%), where the percentages are of those energies' mean size. The film is taken to be this form of the crystal, though it may grow in another, or be amorphous.", "method": "Plane-wave PAW DFT in our DFT code. rev-vdW-DF2 made the structures and vibrations, from starts that learned potentials proposed, and r²SCAN+rVV10, optB88-vdW and RPBE are single points on those structures. optB88-vdW is close kin to rev-vdW-DF2, so their agreement shows little, and RPBE has no dispersion, so it binds large fragments too weakly. A star marks what is adsorbed. Each fragment is alone in its cell on a clean face, where a film that grows is crowded and rough. Energies are electronic, with no zero-point energy unless they say so. The slab is Ni48Si24, with its lowest 32 atoms held, in a cell of 1.05 nm² by 20 Å, with a dipole correction. Its k-mesh is 2×2 shifted for structures and 3×3 for energies, which are extrapolated from a Gaussian smearing of 0.2 eV. Each energy had a search for lower electronic states. rev-vdW-DF2's also tested for a magnet, and the other methods have spin only where it found one. Wavenumbers are with the slab held still, so by the reduced mass the stretch of a bond to one of its atoms is too low, by up to about half where that atom is much the lighter. Reactants and products are each at their lowest found, and apart, from runs that aren't among those timed here. Atoms count as bonded within 1.22 times the sum of their covalent radii plus 0.1 Å, and hollows of different stacking aren't told apart.", "search": "The learned potential PET-MAD began 18 scans and 40 guesses with the bonds half made, and refined the lowest, which it also tried at 24 other places. Another learned potential climbed from 32 copies of the lowest tops. DFT tried 1 of the lowest paths, and a lower one may exist. Moves between sites and conformers are taken to be faster than the step. One calculator jumped between all these structures, which is the likely cause of any warning on its trajectory's energy.", "known_errors": ["Against 15 barriers of small molecules on Ru, Rh, Ir and NiAl, derived from measurements (three are those of functionals that match molecular beams, one of them RPBE), the mean absolute error was 0.41 eV (46% of the mean size) in rev-vdW-DF2, 0.50 (55%) in r²SCAN+rVV10, 0.35 (39%) in optB88-vdW and 0.16 (18%) in RPBE. On average rev-vdW-DF2 put the 7 from the gas 0.56 eV (77%) too low, the 5 splittings on the surface 0.29 eV (31%) too low and the 3 recombinations 0.28 eV (22%) too high. In rev-vdW-DF2, 29 differences between them of over 0.2 eV (0.87 on average) were 58% off, and 86% had the right sign. So rev-vdW-DF2 missed our pass mark (0.2 eV and 25%, with differences under 50% off and 85% right in sign). RPBE met it. Trends between faces are barely tested. No measured case had a halogen, a precursor or a large ligand, or was on Mo or a silicide.", "No measured case had B, Si, P, a bare cluster or a C–C scission, and the error in an energy of formation grows with each atom.", "A random 162 steps were searched again on PET-MAD alone, about three times as hard and from another seed. In rev-vdW-DF2 its top was over 0.1 eV lower (about 14% of a typical barrier) in 24, and that much higher in 11. Only 10 of the lower ones were converged saddles that lead to the products, and those were at most 0.5 eV lower.", "As a test of the program alone, VASP made r²SCAN+rVV10 single points on the same structures for 1099 steps of smaller fragments without spin. Its barriers differed from our DFT code's by a mean 0.004 eV (0.6% of their mean size), and by at most 0.03."], "outcome": "The top is a saddle that was converged on DFT's forces, with a negative curvature along its mode. DFT relaxations from its two sides gave the structures before and after it. Those could stop at 0.05 eV/Å, so either may be a shelf and no true minimum.", "top_above_the_reactants_eV": {"rev-vdW-DF2": 0.84, "r²SCAN+rVV10": 0.73, "optB88-vdW": 0.84, "RPBE": 0.85, "range": "0.12 eV, 15% of their mean size (0.11 eV without RPBE)"}, "reaction_energy_eV": {"rev-vdW-DF2": -0.08, "r²SCAN+rVV10": -0.28, "optB88-vdW": -0.03, "RPBE": -0.36, "range": "0.33 eV, 176% of their mean size (0.25 eV without RPBE)", "signs": "too near zero to tell"}, "rates": {"about": "By transition-state theory, at kT/h over the highest in free energy of the top and the two sides, with no tunnelling, diffusion or count of equivalent paths. Where two fragments meet, a constant is per site, and is to be multiplied by both coverages. The adsorbate's atoms vibrate harmonically on a rigid slab, with imaginary modes and those under 50 cm⁻¹ raised to that, which understates the entropy of what is loosely bound.", "°C": [200, 300, 400], "forward": {"rev-vdW-DF2_zero_point_change_to_the_top_eV": -0.06, "rev-vdW-DF2_prefactor_over_the_top_at_300_°C_per_s": "1.5e+13", "log10_rate_constant_per_s": {"rev-vdW-DF2": [4.8, 6.3, 7.4], "r²SCAN+rVV10": [5.9, 7.3, 8.2], "optB88-vdW": [4.8, 6.3, 7.4], "RPBE": [4.7, 6.2, 7.3], "range": [1.2, 1.1, 0.9], "range_without_RPBE": [1.1, 1.0, 0.8]}}, "backward": {"rev-vdW-DF2_zero_point_change_to_the_top_eV": 0.0, "rev-vdW-DF2_prefactor_over_the_top_at_300_°C_per_s": "4.2e+12", "log10_rate_constant_per_s": {"rev-vdW-DF2": [2.8, 4.5, 5.7], "r²SCAN+rVV10": [1.9, 3.8, 5.1], "optB88-vdW": [3.4, 5.0, 6.1], "RPBE": [-0.2, 2.1, 3.6], "range": [3.6, 2.9, 2.5], "range_without_RPBE": [1.5, 1.2, 1.0]}}}, "in_rev-vdW-DF2": {"apart": {"star-C4*": "C to 3 Ni and 1 Si; C to 1 Ni; C to 2 Ni and 1 Si (×2)", "C*": "C to 3 Ni and 1 Si", "CCC*": "C to 2 Ni and 1 Si (×2); C to 2 Ni"}, "along_the_path": {"before": {"eV_against_the_top_on_the_structures_mesh": -0.84, "parting_C1–C2_Å": 1.54, "bonded": "C to 3 Ni and 1 Si; C to 1 Ni; C to 2 Ni and 1 Si (×2)"}, "top": {"eV_against_the_top_on_the_structures_mesh": 0.0, "parting_C1–C2_Å": 2.29, "bonded": "C to 3 Ni and 1 Si; C to 1 Ni; C to 2 Ni and 1 Si (×2)"}, "after": {"eV_against_the_top_on_the_structures_mesh": -0.61, "parting_C1–C2_Å": 3.23, "bonded": "C to 3 Ni and 1 Si; C to 1 Ni; C to 1 Ni and 1 Si (×2)"}}, "at_the_top": {"bonds_to_the_slab_Å": {"C1–Ni(s)": [1.91, 1.91, 1.94], "C1–Si(s)": [1.97], "C2–Ni(s)": [2.19], "C3–Si(s)": [1.83], "C3–Ni(s)": [1.89, 2.31], "C4–Si(s)": [1.83], "C4–Ni(s)": [1.89, 2.31]}, "own_bonds_Å": {"C2–C3": 1.36, "C2–C4": 1.36}, "bader_charge_e": -3.01, "bader_charges_e": {"C1": -1.04, "C2": -0.2, "C3": -0.89, "C4": -0.89}, "work_function_eV": {"clean": 4.95, "with_it": 5.21}, "d_band_centre_of_the_bonded_atoms_when_clean_eV": -1.59, "largest_move_of_a_slab_atom_Å": 0.73, "wavenumbers_cm-1": "427i 193 389 401 414 469 491 558 572 593 1104 1459", "structure_Å": "C1 0.00 0.00 -0.10; C2 1.43 1.51 0.86; C3 0.82 2.71 0.74; C4 2.66 0.96 0.74; Ni(s) 0.43 0.45 -1.94; Si(s) -1.35 -1.42 0.09; Ni(s) 0.85 -1.60 -0.69; Ni(s) -1.64 0.77 -0.69; Ni(s) 2.05 2.16 -1.14; Si(s) -0.41 2.69 -0.63; Ni(s) 1.49 4.35 0.09; Si(s) 2.71 -0.27 -0.63; Ni(s) 4.27 1.72 0.09"}}, "doubts": ["Some of these results are doubtful; see the notes after them."], "notes_on_the_results": {"doubts": ["star-C4* moves an atom of the slab by 0.8 Å, so it doesn't simply lie on the face as that was cut."]}, "run_times": ["a search for a fragment's poses with the learned potential PET-MAD (76 atoms): 370 s on 16 vCPUs (AMD EPYC).", "a search for a step's saddles with the learned potential PET-MAD (76 atoms): 1,369 s on 16 vCPUs (Intel Xeon).", "rev-vdW-DF2 search for a saddle and its ends in our DFT code, with the learned potential PET-MAD choosing the steps (76 atoms): 306 s on 16 vCPUs (AMD EPYC).", "rev-vdW-DF2 relaxation of a slab in our DFT code (72 atoms): 23 s on 16 vCPUs (AMD EPYC).", "rev-vdW-DF2 single point on a slab in our DFT code, with a search for lower electronic states, 3 runs (72 to 76 atoms): 23 to 330 s each on 16 vCPUs (AMD EPYC).", "r²SCAN+rVV10 single point on a slab in our DFT code, with a search for lower electronic states, 2 runs (72 to 76 atoms): 89 to 119 s each on 16 vCPUs (AMD EPYC).", "optB88-vdW single point on a slab in our DFT code, with a search for lower electronic states, 2 runs (72 to 76 atoms): 31 to 40 s each on 16 vCPUs (AMD EPYC).", "RPBE single point on a slab in our DFT code, with a search for lower electronic states, 2 runs (72 to 76 atoms): 31 to 38 s each on 16 vCPUs (AMD EPYC).", "searches for saddles and their ends with a learned potential, and not DFT (76 atoms): 17 s on one shared H100.", "rev-vdW-DF2 force constants of an adsorbate by finite differences in our DFT code (76 atoms): 349 s on 16 vCPUs (AMD EPYC)."]}